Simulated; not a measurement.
{"formula": "LaScNi2Ge2", "space_group": "P-3m1", "property": "electric field gradients and quadrupole couplings", "method": {"name": "r²SCAN", "program": "our DFT code", "known_error": "In our tests on 74 crystals, 83 quadrupole couplings of various elements lay typically 10% from the measured ones, and within 25% four times in five, though small ones can be far off."}, "notes": ["The gradients are for atoms at rest. Vzz is the tensor's principal value of largest size. A coupling is the size of eQVzz/h, for the isotope's tabulated quadrupole moment Q (Stone, IAEA, INDC(NDS)-0833, 2021).", "The gradient at Ni is less sure than the known error says. In our repeats of gradients over 0.3 × 10²¹ V/m² that passed our other checks, our DFT code's and VASP's sizes differed by over a quarter at 17 of 48 sites of Ni and 12 of 44 of Ir, against 4% of all others."], "caution": "Some of these results are doubtful; see the notes after them.", "values": {"sites": {"La": {"Vzz_1e21_V_per_m2": -5.64, "asymmetry": 0.0, "isotope": "139La", "quadrupole_coupling_size_MHz": 28.1, "highest_NQR_line_MHz": 6.02}, "Sc": {"Vzz_1e21_V_per_m2": 1.83, "asymmetry": 0.0, "Vzz_axis": "along c", "isotope": "45Sc", "quadrupole_coupling_size_MHz": 9.74, "highest_NQR_line_MHz": 2.09}, "Ni": {"Vzz_1e21_V_per_m2": 3.97, "asymmetry": 0.0, "isotope": "61Ni", "quadrupole_coupling_size_MHz": 15.5, "highest_NQR_line_MHz": 7.77}, "Ge": {"Vzz_1e21_V_per_m2": 7.55, "asymmetry": 0.0, "isotope": "73Ge", "quadrupole_coupling_size_MHz": 35.8, "highest_NQR_line_MHz": 5.97}}}, "structure": {"cell": {"a": 4.202, "c": 7.109}, "sites": [["La", "1a", 0, 0, 0], ["Sc", "1b", 0, 0, 0.5], ["Ni", "2d", "1/3", "2/3", 0.3269], ["Ge", "2d", "1/3", "2/3", 0.7055]], "relaxed_in": "r²SCAN", "starting_structure": "a calculated one from the Alexandria database"}, "ground_state": {"method": "r²SCAN", "program": "our DFT code", "energy_above_hull_meV_per_atom": 0, "magnetic_order": "none"}, "notes_on_the_results": {"notes": ["At La, Ni and Ge, a coarser mesh of k-points may change the gradient by up to a quarter, or by 0.04 × 10²¹ V/m² where it is small."]}, "run_times": {"this_property": ["Our DFT code, r²SCAN single point with electric field gradients (6 atoms, 4,356 k-points): 16 s on 16 vCPUs (AMD EPYC).", "Our DFT code, r²SCAN single point with electric field gradients (6 atoms, 2,025 k-points): 29 s on 4 vCPUs (AMD EPYC).", "Together these used 6.2 vCPU-minutes."]}}